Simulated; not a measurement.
{"formula": "TeO2", "space_group": "P4_12_12", "property": "the gap in a hybrid whose share of exact exchange follows the crystal's screening", "method": {"name": "a dielectric-dependent hybrid, starting from the crystal as relaxed in r²SCAN", "program": "dft", "run_in": "DD-r²SCANH with spin–orbit coupling", "in_general": "DD-r²SCANH is r²SCAN with a share 1/ε∞ of exact exchange at every range. Elements beyond Ni bring spin–orbit coupling, except beside some lanthanides. Zero-point motion, narrowing wide gaps by up to 1 eV, is omitted. Allowing for both, over 39 solids (Riemelmoser et al., 2026, Nat. Commun. 17, 8323) its mean error was 0.1 eV for gaps under 4.5 eV and 0.4 above. HSE06 rivals it only below 2 eV. The DFT code gives the permittivity and the levels, and our own scripts find the band edges among them.", "caveats": ["This hybrid has no fitted number, but its authors chose r²SCAN as its base by agreement with measured band gaps, and this crystal may have been among those compared."]}, "notes": ["The DFT code calculated the crystal as relaxed in r²SCAN, with no atom moved, in the dielectric-dependent hybrid DD-r²SCANH, which here is r²SCAN with 20.0% exact exchange at every range."], "values": {"band_gap_by_DD-r²SCANH_in_eV": 4.7, "excess_of_the_least_direct_gap_over_the_band_gap_by_DD-r²SCANH_in_eV": 0.06, "electronic_permittivity_by_r²SCAN": 5.01}, "structure": {"cell": {"a": 4.845, "c": 7.7}, "sites": [["Te", "4a", 0.0299, 0.0299, 0], ["O", "8b", 0.1392, 0.2618, 0.1841]], "relaxed_in": "r²SCAN", "starting_structure": "a measured one from the Crystallography Open Database"}, "notes_on_the_results": {"notes": ["That share is the inverse of the electronic permittivity, which by perturbation theory in r²SCAN is 5.01, the mean of the principal values 4.80, 4.80 and 5.44.", "Band gap in DD-r²SCANH, with spin–orbit coupling: 4.70 eV, indirect, from a point near k = (0.33, 0, 0) to a point near k = (0.24, 0.24, 0.07). The least direct gap is 4.76 eV, at a point near k = (0.24, 0.24, 0). Without the coupling the band gap is 4.80 eV. Here k is in the reciprocal axes of the conventional cell."]}, "run_times": {"this_calculation": ["r²SCAN DFPT permittivity and Born charges with their ground state (12 atoms, 75 k-points, 144-point k-mesh for the field's response in a reduced basis): 63 s on 16 vCPUs (Intel Xeon).", "r²SCAN-based global hybrid single point with band energies (12 atoms, 32 k-points, bands at 2 k-points): 55 s on 16 vCPUs (AMD EPYC).", "r²SCAN+SOC single point with band energies (12 atoms, 36 k-points, with a search for the band edges over many further k-points): 2.0 min on 16 vCPUs (AMD EPYC).", "r²SCAN-based global hybrid+SOC single point with band energies (12 atoms, 32 k-points, bands at 3 k-points): 1.7 min on 16 vCPUs (AMD EPYC).", "Together these used 90 vCPU-minutes."]}}